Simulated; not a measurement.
{"formula": "CoTeBr", "space_group": "R3m", "property": "relaxed structure and formation energy", "method": {"name": "r²SCAN+rVV10", "program": "dft", "known_error": "On layered crystals in our tests, it missed measured formation enthalpies by 0.08 eV per atom and volumes by 1.9% on average. Its competing phases and elements may have used any of our builds. Put on one zero, their energies agreed within 0.13 meV per atom in nine of ten, but about one magnetic run in fifty ended in another state."}, "notes": ["A learned potential took the relaxation's first steps, and DFT finished it. No distortion of lower symmetry was looked for, except any that an order of spins or orbitals brings, so the crystal may be unstable against one.", "The values with spin–orbit coupling rest on a further run, with no atom moved. All the others leave it out.", "The hull is built from a list of measured and predicted phases of these elements, in the same method. Most of those were relaxed by a learned potential and then loosely by DFT, which in a few left the potential's cell as it was.", "In our tests the cohesive energies of 22 transition metals missed by 0.4 eV per atom on average, and a compound carries its elements' errors in proportion.", "With spin–orbit coupling a gap in r²SCAN+rVV10 is usually too narrow, so it needn't be nearer the real one than the gap without."], "caution": "Some of these results are doubtful; see the notes after them.", "structure": {"cell": {"a": 3.592, "c": 18.802}, "sites": [["Co", "3a", 0, 0, 0], ["Te", "3a", 0, 0, 0.2592], ["Br", "3a", 0, 0, 0.742]], "relaxed_in": "r²SCAN+rVV10", "before_relaxation": {"source": "a calculated one from the Open Quantum Materials Database", "space_group": "R3m", "cell": {"a": 3.642, "c": 20.357}, "sites": [["Co", "3a", 0, 0, 0], ["Te", "3a", 0, 0, 0.2667], ["Br", "3a", 0, 0, 0.7367]]}}, "values": {"formation_energy_eV_per_atom": -0.296, "energy_above_hull_meV_per_atom": 114, "cohesive_energy_eV_per_atom": 3.29, "band_gap_eV": 0.95, "gap_is_direct": false, "least_direct_gap_eV": 1.19, "density_g_per_cm3": 6.32, "volume_Å3_per_atom": 23.34, "magnetic_order": "none", "formation_energy_with_spin_orbit_eV_per_atom": -0.291, "band_gap_with_spin_orbit_eV": 0.76, "least_direct_gap_with_spin_orbit_eV": 1.13, "dimensions_of_bonding": 2, "is_polar": true, "nearest_neighbours_Å": {"Co–Te": 2.5, "Co–Br": 2.51}, "neighbours": {"Co": "3 Te at 2.50 Å and 3 Br at 2.51 Å [CoTe₃Br₃ octahedron]", "Te": "3 Co at 2.50 Å", "Br": "3 Co at 2.51 Å"}, "shortest_distances_of_other_pairs_Å": {"Co–Co": 3.59}, "lowest_mixture_of_other_formulas": [{"formula": "CoBr2", "space_group": "P-3m1", "share_of_atoms": 0.5, "formation_energy_eV_per_atom": -0.627, "structure_is_from": "the Materials Project"}, {"formula": "CoTe2", "space_group": "Pnnm", "share_of_atoms": 0.5, "formation_energy_eV_per_atom": -0.192, "structure_is_from": "the Materials Project"}], "energy_above_that_mixture_meV_per_atom": 114}, "notes_on_the_results": {"notes": ["Through its 3 Te and 3 Br, Co shares edges with 6 Co.", "The strongest bonds, judged by their lengths, form layers, and the shortest contact between those is Te–Br at 4.03 Å.", "The formation energy is relative to ferromagnetic fcc Co (lower in r²SCAN+rVV10 than its usual form), trigonal Te and solid Br₂.", "Another structure of this formula, one from OQMD in space group C2/m, lies 11 meV per atom below the crystal. That structure has a formation energy of −0.307 eV per atom and 23.2 Å³ per atom, and is listed with 6 atoms in its primitive cell. On its own mesh of k-points, that structure's gap is 0.8 eV in r²SCAN+rVV10 (a full calculation, which looks between those k-points, may find it up to 1 eV narrower, or closed).", "No lower state came from starting with parallel or opposed spins.", "The band gap is indirect, from a point near k = (0.01, 0.11, 0.11) to a point near k = (0.26, 0.26, 0). The least direct gap lies at a point near k = (0.25, 0.25, 0). Here k is in the reciprocal axes of the conventional cell.", "At its size, the gap in r²SCAN+rVV10 is typically 20 to 40% too narrow, by our tests, and can be under half the real one."]}, "run_times": {"relaxation_and_ground_state": ["The learned potential PET-OMat, first guess at the structure, which DFT may not use (3 atoms): 12 s on 4 vCPUs (AMD EPYC).", "r²SCAN+rVV10 single point, 8 runs: from 2 s (3 atoms, 196 k-points, light settings) to 9 s (6 atoms, 256 k-points, spin-polarised, light settings) on 4 vCPUs (AMD EPYC), summing to 43 s.", "r²SCAN+rVV10 single point, 2 runs (6 atoms, spin-polarised, light settings): 5 s (250 k-points) and 5 s (256 k-points) on 16 vCPUs (AMD EPYC).", "r²SCAN+rVV10 relaxation, 3 runs (3 atoms): from 7 s (578 k-points, 2 steps) to 11 s (196 k-points, 9 steps) on 4 vCPUs (AMD EPYC), summing to 26 s.", "r²SCAN+rVV10 relaxation, 2 runs (6 atoms, 128 k-points, spin-polarised, 8 steps): 9 to 11 s each on 16 vCPUs (AMD EPYC).", "r²SCAN+rVV10 single point with band energies, 2 runs (3 atoms, 432 k-points): 4 s (bands at 182 k-points) and 4 s (bands at 24 k-points) on 4 vCPUs (AMD EPYC).", "r²SCAN+rVV10+SOC single point with band energies (3 atoms, 196 k-points, bands at 13 k-points): 5 s on 4 vCPUs (AMD EPYC).", "r²SCAN+rVV10+SOC single point with band energies (3 atoms, 196 k-points, with a search for the band edges over many further k-points): 6 s on 16 vCPUs (AMD EPYC).", "Together these used 16 vCPU-minutes."]}}